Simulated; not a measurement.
{"title": "Selective deposition: TaCl₅ [tantalum pentachloride] on a layer of the inhibitor aniline on bare Ru(0001)", "layer": {"each_molecule_binds_by": "aniline → C₆H₆N* + ½ H₂", "molecules_in_the_full_cell": 3, "molecules_per_nm2": 1.9, "note": "The layer is taken as given here, whether or not it would form and last at a process's temperature."}, "notation": "A star marks what is bound to the surface, and an inhibitor's group is written as its formula in square brackets.", "series": [{"series": "Selective deposition: TaCl₅ [tantalum pentachloride] on a layer of aniline on each surface", "what_changes": "the surface"}, {"series": "Selective deposition: each precursor on a layer of aniline on bare Ru(0001)", "what_changes": "the precursor"}, {"series": "Selective deposition: TaCl₅ [tantalum pentachloride] on a layer of each inhibitor on bare Ru(0001)", "what_changes": "the inhibitor"}], "method": {"slab": "The slab was cut from the bulk crystal, with 4 atomic layers. The lowest 2 are held at the bulk's places. Its pattern was then repeated in a wider cell. Learned potentials proposed the layer's packing. For this record DFT relaxed all but the 50 held atoms of the slab's 139 (Ru₁₀₀C₁₈H₁₈N₃), in a periodic cell of 13.49 by 13.49 Å at 120° (1.57 nm²) that is 25 Å high. Those atoms and that height are the full layer's.", "dft": "Plane-wave PAW DFT, with a cutoff of 510 eV (around which the plane waves fade out), a 2×2 mesh of k-points shifted from Γ by 0.5 and 0.5 of a step, Gaussian smearing of 0.2 eV and a dipole correction. Each gas is one molecule in a box, at the same cutoff. Structures were converged on r²SCAN+rVV10's own forces, to 0.05 eV/Å, or at worst 0.1, unless a doubt says otherwise, by our optimiser, in which a learned potential only chooses the next point. Each energy is then a single point with a search for lower electronic states, magnetic ones included. The values in optB88-vdW and rev-vdW-DF2 are such single points on r²SCAN+rVV10's structures, and not those methods' own minima or saddles. The values on a finer k-mesh are single points on the same structures.", "search": "The structures were proposed by the potential PET-MAD (PET-MAD-S 1.6, learned from r²SCAN without spin), with D3(BJ) added. For binding, the whole precursor was dropped on the layer from up to 32 starts, and the lowest were briefly annealed with the layer. A reaction's own start counts as bound too, unless the potential's way in to it has a hump that would hinder it. A lower start behind such a hump is noted, or listed as a reaction if it binds by over 1.8 eV. Each search's energies count from the lowest, in DFT, of a few forms of the layer alone, among them any lower one that it had itself made. These reactions were searched, unless a note says otherwise: the sort that is fastest on the clean face and up to two others, at the roomiest places that the layer leaves, and the likeliest of a few sorts of attack on the inhibitor. For each, the precursor was lowered into the layer from up to 32 starts, held with its bonds half made, and annealed. The lowest structures were climbed to saddles, or scanned along those bonds. Where the top was low, the precursor was also drawn back out by stages, to look for a higher point on its way in. DFT then converged the best path's top and its products, but didn't follow the path between them. A saddle has a negative curvature in DFT along the reacting bonds, and may have soft unstable motions besides. Where none was reached, the top is a structure that springs held, without the springs' energy, which can lie above or below the true saddle. Where the way in has a top too, the values are for the one whose free energy at 500 K is estimated to be higher, and each rate takes whichever is higher by its own method and temperature. A second learned potential also annealed some of the best structures, and its structure is used where DFT found that clearly lower. A lower pose or path, or another reaction altogether, may exist.", "states": "All of these are r²SCAN+rVV10's, unless a key names another method. An atom's number is its place in the cell, and a bonded neighbour is any atom within about 1.3 times the sum of the covalent radii, which at a saddle can be a mere contact. Energies count from the surface before the step, with any arriving gas far away. The dipole is the whole cell's, and is positive where its positive end is on top. The room above a site is the mean distance to the inhibitors' nearest heavy atom from points 1.5, 3 and 4.5 Å above it, each counted up to 6 Å. Positions are those of the precursor and the atoms that hold it, with the vacuum along +z.", "rates": "Rates are by transition-state theory, from each named method's energies on r²SCAN+rVV10's structures, with a value for each temperature. The spread is the range of the methods' logarithms. rev-vdW-DF2 and optB88-vdW are close kin, so their agreement shows little. Gases are ideal, with their translation, rigid rotation, symmetry number and spin. Vibrations from the clean face are r²SCAN+rVV10's harmonic ones for the same sort of state without the inhibitor, so they leave out any entropy that crowding takes. Estimated vibrations come from a rule of ours, which turns a gas's rigid motions into soft vibrations and is fitted to calculated ones, so their prefactors are only typical ones. On 919 calculated states, most of them outside that fit, it misses the free energy's thermal part by 12% on average (about 13-fold in a rate at 280 °C), and by far more with bulky ligands, so it's shifted to match a like calculated state where there is one. Every site is taken to cover 0.2 nm², to match the calculated one, to ignore its neighbours and to trap each molecule that strikes it while it's empty. Desorption follows from that by detailed balance. “At once” marks a constant over kT/h, about 10¹³ s⁻¹, where this theory fails and no spread is given. A reaction's rate is how fast an unreacted site is converted for good, if that were its only reaction. A product can fall back until its by-product leaves, or until a further step uses it up, which is assumed to take a second. Only the time that a site spends unreacted is counted, so a rate can exceed that step's. The rate includes the wait for a molecule, so it can't exceed the collisions, and methods that all reach that limit may still differ on the barrier. Tunnelling, other conformers and a weakly bound molecule's free gliding are left out, so the spread isn't the whole error. These are single steps on an ideal face, and not rates of growth."}, "known_errors": ["This method's transition states missed our check against measurements: r²SCAN+rVV10 put 18 of 19, mostly of small molecules on silicon and metals, lower against the gas than experiments do, and was off by 0.38 eV on average (76% of their mean size, or 3.7 decades in a rate at 250 °C), and rev-vdW-DF2 by 0.30 eV (59%). A second check judged r²SCAN+rVV10's mean errors by pass marks that we fixed beforehand. Its measurements are mostly of small molecules, and its desorptions mostly of weakly bound ones, near 200 K. The 55 free-energy barriers to desorption from metals were 22% off, mostly too high, which passes, but is no better than guessing one value for all (rev-vdW-DF2 was 30% off, mostly too low, and misses). Without Au and Ag r²SCAN+rVV10's error is 32%, which would miss. The 31 on bare oxides and graphite were 18% off, which passes (rev-vdW-DF2 was 29% off, and misses). The 20 prefactors of desorption were 1.5 decades off, mostly too high, which only just passes, but is no better than guessing one value for all. The 16 free-energy barriers to a first reaction on metals were 26% off, mostly too low, which misses (rev-vdW-DF2 was 26% off, mostly too low, and misses). The 14 free-energy barriers to a layer's decomposition on metals were 51% off, mostly too high, which misses, and is no better than guessing one value for all (rev-vdW-DF2 was 50% off, and misses). The worst was four times too high, in a perfect layer that left its fragments no free site, and 3 more layers gave no value. The 10 chances that a precursor reacts at a collision were 4.2 decades off, too high in 8, which misses, and is no better than guessing one value for all (rev-vdW-DF2 was 4.0 decades off, too high in 8, and misses). About half of those references are our estimates from the dose that saturates a face, whereas the calculation is for its best site. The 12 chances that H₂ or CH₄ reacts at a collision with a metal were 1.6 decades off, too high in 12, which passes (rev-vdW-DF2 was 1.0 decades off, too high in 10, and passes). The 43 full layers' densities were 27% off, which misses. On metals the outcome was right for 42 of 43 molecules that react on heating, and 18 of 27 that leave whole, which misses. Another 5 of its slowest cases hadn't ended. No rate was checked for a precursor of Mo, Ru or Hf, on a native oxide, or for any precursor on a layer.", "The layer is one packing in a small periodic cell, on an ideal slab, and a missing molecule repeats in every cell. A real layer has a range of gaps, and boundaries and dirt, and can spread aside to make room. A co-reactant can also change it, as by hydrolysing a silane's remaining ligands. So these numbers don't say whether a real film grows. No barrier in a layer has been checked against a measurement.", "Forty cases on layers were searched again, from another seed and with twice the effort. In r²SCAN+rVV10, 76 bound states moved by 0.06 eV on average (5% of the binding), and three were lower by 0.2 to 0.9 eV. 126 reactions' tops moved by 0.15 eV (13% of their mean distance from the gas's level): 12 were lower by 0.2 to 1.3 eV, and 14 higher by 0.2 to 1.0. So the fastest rate at 250 °C moved over a hundredfold on 17 of 75 faces. Both searches share their potentials and their rules for sites, and can miss the same path.", "Outside the rates, energies are electronic ones, extrapolated to no smearing, with no zero-point, thermal or entropy terms and no spin–orbit coupling. They hold for this slab and coverage, and the slab's size wasn't varied for this case.", "These are calculated steps on ideal slabs, and no forecast of whether or where a film grows, even where the methods agree. A rule that we built on such steps called 22 of 50 published cases of selective deposition rightly (44%), where always saying “no selectivity” gets 25."], "on_the_full_layer": {"the_layer_alone": {"room_above_the_roomiest_site_Å": 3.2, "work_function_eV": 3.72, "dipole_e_Å": 1.22}, "binding": {"doubts": ["Some of these results are doubtful; see the notes after them."], "value": {"quantity": "adsorption energy of the whole precursor, which is negative where it binds", "eV": {"r²SCAN+rVV10": -2.68, "optB88-vdW": -2.36, "rev-vdW-DF2": -2.21, "r²SCAN+rVV10 on a finer k-mesh": -2.68}, "agreement": "The slab's 3 methods with dispersion agree on the sign, and span 0.47 eV, or 18% of r²SCAN+rVV10's value."}, "held_by": "bonding of its Ta to the face's Ru and bonding of its Cl to the face's Ru", "shortest_distances_Å": {"its Ta to the face's Ru": 2.5}, "height_of_its_Ta_above_the_undisturbed_layer's_highest_heavy_atom_Å": 0.0, "bader_charge_of_the_bound_molecule_e": -1.01, "notes_on_the_results": {"doubts": ["The search moved inhibitors by up to 3.2 Å across the face, and the energies include that. No barrier to those moves was calculated, so the layer may block more than this shows."]}}, "reactions": [{"sort": "scission of its Ta–Cl bond", "equation": "TaCl₅ → TaCl₄* + Cl*", "outcome": "DFT converged a saddle, which in the learned potential leads from the whole precursor to the products.", "doubts": ["Some of these results are doubtful; see the notes after them."], "values": [{"quantity": "energy of the saddle, from the layer and the gas apart", "eV": {"r²SCAN+rVV10": -2.51, "optB88-vdW": -2.25, "rev-vdW-DF2": -2.08, "r²SCAN+rVV10 on a finer k-mesh": -2.51}, "agreement": "The slab's 3 methods with dispersion agree on the sign, and span 0.43 eV, or 17% of r²SCAN+rVV10's value."}, {"quantity": "barrier, from the bound precursor to the saddle", "eV": {"r²SCAN+rVV10": 0.17, "optB88-vdW": 0.11, "rev-vdW-DF2": 0.13, "r²SCAN+rVV10 on a finer k-mesh": 0.17}, "agreement": "The slab's 3 methods with dispersion span 0.06 eV, or 35% of r²SCAN+rVV10's value."}, {"quantity": "that top less the same reaction's on the clean face, each from its own reactants apart, in its own cell and at its own best site, which needn't be the same one", "eV": {"r²SCAN+rVV10": 1.44, "optB88-vdW": 0.97, "rev-vdW-DF2": 1.27}, "agreement": "The slab's 3 methods with dispersion agree on the sign, and span 0.47 eV, or 33% of r²SCAN+rVV10's value."}, {"quantity": "reaction energy with all the products on the surface, from the layer and the gas apart", "eV": {"r²SCAN+rVV10": -2.91, "optB88-vdW": -2.74, "rev-vdW-DF2": -2.46, "r²SCAN+rVV10 on a finer k-mesh": -2.92}, "agreement": "The slab's 3 methods with dispersion agree on the sign, and span 0.45 eV, or 15% of r²SCAN+rVV10's value."}], "states": [{"state": "the reaction's top", "energy_eV": -2.51, "lengths_Å": {"Ta140–Cl142": 3.16, "Ta140–Ru97": 2.86, "Cl142–Ru97": 2.48}, "height_of_its_Ta_above_the_undisturbed_layer's_highest_heavy_atom_Å": -0.1, "bonded_neighbours_Å": {"Ru97": "Cl142 2.48, 9 Ru at 2.60 to 2.76, Ta140 2.86", "Ta140": "Cl144 2.39, Cl143 2.47, Cl141 2.50, Cl145 2.58, Ru76 2.43, Ru77 2.68, Ru97 2.86", "Cl142": "Ru97 2.48, Ru98 2.52, Ru93 2.74"}, "bader_charges_e": {"Ru97": 0.02, "Ta140": 1.89, "Cl142": -0.57}, "work_function_eV": 4.29, "dipole_e_Å": 0.7}, {"state": "the products on the surface", "energy_eV": -2.91, "lengths_Å": {"Ta140–Cl142": 4.49, "Ta140–Ru97": 3.99, "Cl142–Ru97": 2.5}, "height_of_its_Ta_above_the_undisturbed_layer's_highest_heavy_atom_Å": 0.0, "bonded_neighbours_Å": {"Ru97": "Cl142 2.50, 9 Ru at 2.56 to 2.71", "Ta140": "Cl144 2.34, Cl141 2.38, Cl145 2.48, Cl143 2.55, Ru76 2.42, Ru81 2.68, Ru85 3.17, Ru77 3.26", "Cl142": "Ru98 2.46, Ru97 2.50, Ru93 2.58"}, "bader_charges_e": {"Ru97": 0.11, "Ta140": 1.88, "Cl142": -0.54}, "work_function_eV": 4.12, "dipole_e_Å": 0.85}], "positions_Å": {"the reaction's top": "Ru76 5.47 12.47 12.23; Ru77 2.72 12.44 12.40; Ru81 4.02 14.82 12.28; Ru82 1.37 14.78 12.26; Ru85 6.76 14.75 12.35; Ru93 2.71 7.81 12.23; Ru96 6.73 10.15 12.34; Ru97 4.03 10.15 12.39; Ru98 1.37 10.11 12.29; Ta140 4.45 12.13 14.42; Cl141 6.11 13.97 14.79; Cl142 2.66 9.52 14.37; Cl143 6.34 10.58 14.78; Cl144 3.89 11.83 16.71; Cl145 2.73 14.04 14.43"}, "notes_on_the_results": {"doubts": ["Its own way in had a hump, which isn't counted, since in the learned potential another pose gets to the face more easily. No path between the two was searched.", "The search moved inhibitors by up to 4.0 Å across the face, and the energies include that. No barrier to those moves was calculated, so the layer may block more than this shows."]}}], "not_searched": ["No further reaction was searched, since in the learned potential the precursor reacts freely with the face itself."], "rates": {"celsius": [250, 400, 550], "gas_pressure_Pa": 10, "log10_collisions_with_a_site_per_second": [4.1, 4.0, 4.0], "the_whole_molecule": {"vibrations": "estimated", "entropy_of_adsorption_J_per_mol_K_at_400_C_and_1_bar": -195, "desorption": {"log10_prefactor_per_second_at_400_C": 18.0, "arrhenius_activation_energy_eV_at_400_C": {"r²SCAN+rVV10": 2.6, "rev-vdW-DF2": 2.13, "optB88-vdW": 2.28}, "log10_rate_constant_per_second": {"r²SCAN+rVV10": [-7.1, -1.5, 2.1], "rev-vdW-DF2": [-2.5, 2.1, 5.0], "optB88-vdW": [-3.9, 1.0, 4.1], "spread": [4.6, 3.6, 2.9]}}, "log10_share_of_sites_taken_if_it_did_not_react": {"r²SCAN+rVV10": [0.0, 0.0, 0.0], "rev-vdW-DF2": [0.0, 0.0, -1.0], "optB88-vdW": [0.0, 0.0, -0.3], "spread": [0.0, 0.0, 1.0]}}, "reactions": [{"equation": "TaCl₅ → TaCl₄* + Cl*", "note": "By r²SCAN+rVV10 at 250 °C its product mostly falls back, so its rate rests on the assumed further step, and would be higher if that is quicker.", "vibrations": "from the clean face and estimated", "over_its_transition_state_from_the_bound_molecule": {"log10_prefactor_per_second_at_400_C": 13.2, "arrhenius_activation_energy_eV_at_400_C": {"r²SCAN+rVV10": 0.23, "rev-vdW-DF2": 0.19, "optB88-vdW": 0.17}, "log10_rate_constant_per_second": {"r²SCAN+rVV10": [11.0, 11.5, 11.8], "rev-vdW-DF2": [11.4, 11.8, 12.1], "optB88-vdW": [11.6, 12.0, 12.2], "spread": [0.6, 0.5, 0.4]}}, "log10_reverse_rate_constant_per_second": {"r²SCAN+rVV10": [8.9, 9.7, 10.3], "rev-vdW-DF2": [9.0, 9.8, 10.3], "optB88-vdW": [8.0, 9.1, 9.7], "spread": [1.0, 0.7, 0.6]}, "log10_rate_of_first_reaching_its_product_per_site_per_second": {"r²SCAN+rVV10": [4.1, 4.0, 4.0], "rev-vdW-DF2": [4.1, 4.0, 4.0], "optB88-vdW": [4.1, 4.0, 4.0], "spread": [0.0, 0.0, 0.0]}, "log10_rate_per_site_per_second": {"r²SCAN+rVV10": [2.1, 1.8, 1.5], "rev-vdW-DF2": [2.4, 2.0, 0.7], "optB88-vdW": [3.5, 2.9, 2.1], "spread": [1.4, 1.1, 1.4]}}]}}, "on_the_layer_with_one_molecule_missing": {"the_layer_alone": {"room_above_the_roomiest_site_Å": 4.9, "work_function_eV": 4.07, "dipole_e_Å": 0.94}, "binding": {"value": {"quantity": "adsorption energy of the whole precursor, which is negative where it binds", "eV": {"r²SCAN+rVV10": -4.21, "optB88-vdW": -3.51, "rev-vdW-DF2": -3.56, "r²SCAN+rVV10 on a finer k-mesh": -4.18}, "agreement": "The slab's 3 methods with dispersion agree on the sign, and span 0.70 eV, or 17% of r²SCAN+rVV10's value."}, "held_by": "bonding of its Ta to the face's Ru and bonding of its Cl to the face's Ru", "shortest_distances_Å": {"its Cl to the face's Ru": 2.43, "its Ta to the face's Ru": 2.52}, "height_of_its_Ta_above_the_undisturbed_layer's_highest_heavy_atom_Å": 0.0, "bader_charge_of_the_bound_molecule_e": -0.89}, "reactions": [{"sort": "scission of its Ta–Cl bond", "equation": "TaCl₅ → TaCl₄* + Cl*", "outcome": "DFT converged a saddle, which in the learned potential leads from the whole precursor to the products. On the way in between the inhibitors, the potential found no hump that lay above both its own top of the reaction and a level 1.1 eV under the gas.", "values": [{"quantity": "energy of the saddle, from the layer and the gas apart", "eV": {"r²SCAN+rVV10": -3.85, "optB88-vdW": -3.19, "rev-vdW-DF2": -3.23, "r²SCAN+rVV10 on a finer k-mesh": -3.83}, "agreement": "The slab's 3 methods with dispersion agree on the sign, and span 0.66 eV, or 17% of r²SCAN+rVV10's value."}, {"quantity": "barrier, from the bound precursor to the saddle", "eV": {"r²SCAN+rVV10": 0.36, "optB88-vdW": 0.33, "rev-vdW-DF2": 0.33, "r²SCAN+rVV10 on a finer k-mesh": 0.35}, "agreement": "The slab's 3 methods with dispersion span 0.03 eV, or 8% of r²SCAN+rVV10's value."}, {"quantity": "that top less the same reaction's on the clean face, each from its own reactants apart, in its own cell and at its own best site, which needn't be the same one", "eV": {"r²SCAN+rVV10": 0.1, "optB88-vdW": 0.03, "rev-vdW-DF2": 0.11}, "agreement": "The slab's 3 methods with dispersion agree on the sign, and span 0.08 eV, or 80% of r²SCAN+rVV10's value."}, {"quantity": "reaction energy with all the products on the surface, from the layer and the gas apart", "eV": {"r²SCAN+rVV10": -4.76, "optB88-vdW": -4.01, "rev-vdW-DF2": -4.08, "r²SCAN+rVV10 on a finer k-mesh": -4.74}, "agreement": "The slab's 3 methods with dispersion agree on the sign, and span 0.75 eV, or 16% of r²SCAN+rVV10's value."}], "states": [{"state": "the reaction's top", "energy_eV": -3.85, "lengths_Å": {"Ta127–Cl130": 2.96, "Cl130–Ru76": 2.39}, "height_of_its_Ta_above_the_undisturbed_layer's_highest_heavy_atom_Å": -0.1, "bonded_neighbours_Å": {"Ru76": "Cl130 2.39, 9 Ru at 2.56 to 2.74", "Ta127": "Cl128 2.37, Cl132 2.51, Cl129 2.54, Cl131 2.54, Cl130 2.96, Ru85 2.45, Ru81 2.72, Ru90 2.84", "Cl130": "Ru76 2.39, Ta127 2.96"}, "bader_charges_e": {"Ru76": 0.12, "Ta127": 1.92, "Cl130": -0.56}, "work_function_eV": 4.61, "dipole_e_Å": 0.43}, {"state": "the products on the surface", "energy_eV": -4.76, "lengths_Å": {"Ta127–Cl130": 4.59, "Cl130–Ru76": 2.46}, "height_of_its_Ta_above_the_undisturbed_layer's_highest_heavy_atom_Å": 0.0, "bonded_neighbours_Å": {"Ru76": "Cl130 2.46, 9 Ru at 2.57 to 2.73", "Ta127": "Cl128 2.34, Cl132 2.43, Cl131 2.45, Cl129 2.56, Ru85 2.37, Ru90 2.79, Ru81 3.03, Ru89 3.33", "Cl130": "Ru76 2.46, Ru96 2.51, Ru97 2.52"}, "bader_charges_e": {"Ru76": 0.11, "Ta127": 1.9, "Cl130": -0.51}, "work_function_eV": 4.36, "dipole_e_Å": 0.65}], "positions_Å": {"the reaction's top": "Ru76 12.16 0.74 12.30; Ru81 10.73 3.07 12.37; Ru86 9.46 5.46 12.31; Ru89 14.82 5.45 12.34; Ru90 12.12 5.50 12.36; Ta127 12.44 3.58 14.43; Cl128 12.89 3.16 16.72; Cl129 11.09 5.73 14.60; Cl130 13.00 0.68 14.53; Cl131 14.33 5.25 14.75; Cl132 10.15 2.57 14.67"}}], "not_searched": ["No further reaction was searched, since in the learned potential the precursor reacts freely with the face itself."], "note_on_the_rates": "The bound precursor hardly leaves at these temperatures, so its metal is taken up however slowly it then reacts.", "rates": {"celsius": [250, 400, 550], "gas_pressure_Pa": 10, "log10_collisions_with_a_site_per_second": [4.1, 4.0, 4.0], "the_whole_molecule": {"vibrations": "estimated", "entropy_of_adsorption_J_per_mol_K_at_400_C_and_1_bar": -195, "desorption": {"log10_prefactor_per_second_at_400_C": 18.0, "arrhenius_activation_energy_eV_at_400_C": {"r²SCAN+rVV10": 4.13, "rev-vdW-DF2": 3.48, "optB88-vdW": 3.43}, "log10_rate_constant_per_second": {"r²SCAN+rVV10": [-21.8, -12.9, -7.3], "rev-vdW-DF2": [-15.6, -8.1, -3.3], "optB88-vdW": [-15.1, -7.7, -3.0], "spread": [6.7, 5.2, 4.3]}}, "log10_share_of_sites_taken_if_it_did_not_react": {"r²SCAN+rVV10": [0.0, 0.0, 0.0], "rev-vdW-DF2": [0.0, 0.0, 0.0], "optB88-vdW": [0.0, 0.0, 0.0], "spread": [0.0, 0.0, 0.0]}}, "reactions": [{"equation": "TaCl₅ → TaCl₄* + Cl*", "note": "By r²SCAN+rVV10 at 550 °C its product mostly falls back, so its rate rests on the assumed further step, and would be higher if that is quicker, as when its parts move apart on the metal or one of them desorbs.", "vibrations": "from the clean face and estimated", "over_its_transition_state_from_the_bound_molecule": {"log10_prefactor_per_second_at_400_C": 13.2, "arrhenius_activation_energy_eV_at_400_C": {"r²SCAN+rVV10": 0.42, "rev-vdW-DF2": 0.39, "optB88-vdW": 0.39}, "log10_rate_constant_per_second": {"r²SCAN+rVV10": [9.2, 10.1, 10.7], "rev-vdW-DF2": [9.5, 10.3, 10.9], "optB88-vdW": [9.5, 10.3, 10.9], "spread": [0.3, 0.2, 0.2]}}, "log10_reverse_rate_constant_per_second": {"r²SCAN+rVV10": [4.0, 5.9, 7.1], "rev-vdW-DF2": [4.6, 6.4, 7.5], "optB88-vdW": [4.7, 6.5, 7.6], "spread": [0.7, 0.6, 0.5]}, "log10_rate_of_first_reaching_its_product_per_site_per_second": {"r²SCAN+rVV10": [4.1, 4.0, 4.0], "rev-vdW-DF2": [4.1, 4.0, 4.0], "optB88-vdW": [4.1, 4.0, 4.0], "spread": [0.0, 0.0, 0.0]}, "log10_rate_per_site_per_second": {"r²SCAN+rVV10": [4.1, 3.8, 3.4], "rev-vdW-DF2": [4.0, 3.7, 3.2], "optB88-vdW": [4.0, 3.6, 3.2], "spread": [0.1, 0.2, 0.2]}}]}}, "run_times": ["annealing of the layer with the learned potential PET-MAD and D3(BJ), 2 runs (126 to 139 atoms): 431 to 497 s each on 16 vCPUs (AMD EPYC).", "search for the precursor's poses on the layer with the learned potential PET-MAD and D3(BJ), 2 runs (132 to 145 atoms): 864 to 933 s each on 16 vCPUs (AMD EPYC, Intel Xeon).", "search for the precursor's reaction in the layer with the learned potential PET-MAD and D3(BJ), 2 runs (132 to 145 atoms): 1,802 to 4,341 s each on 16 vCPUs (AMD EPYC).", "r²SCAN+rVV10 relaxation of a molecule in the DFT code, with the learned potential PET-MAD choosing the steps (6 atoms): 21 s on 8 vCPUs (AMD EPYC).", "r²SCAN+rVV10 single point of a molecule in the DFT code, with a search for lower electronic states, 2 runs (6 atoms): 31 to 57 s each on 8 vCPUs (AMD EPYC, Intel Xeon).", "r²SCAN+rVV10 relaxation, with the learned potential PET-MAD choosing the steps, 9 runs (126 to 145 atoms): 83 to 1,019 s each on 16 vCPUs (AMD EPYC, Intel Xeon).", "anneals by molecular dynamics, and relaxations with a learned potential, and not DFT, 4 runs (132 to 145 atoms): 137 to 195 s each on one shared H100.", "r²SCAN+rVV10 single point, with a search for lower electronic states, 8 runs (126 to 145 atoms): 1,120 to 7,322 s each on 16 vCPUs (AMD EPYC, Intel Xeon).", "r²SCAN+rVV10 search for a saddle in the DFT code, with the learned potential PET-MAD choosing the steps, 2 runs (132 to 145 atoms): 761 to 1,610 s each on 16 vCPUs (AMD EPYC, Intel Xeon).", "rev-vdW-DF2 single point, with a search for lower electronic states, 8 runs (126 to 145 atoms): 528 to 2,143 s each on 16 vCPUs (AMD EPYC, Intel Xeon).", "optB88-vdW single point, with a search for lower electronic states, 8 runs (126 to 145 atoms): 508 to 2,293 s each on 16 vCPUs (AMD EPYC, Intel Xeon).", "r²SCAN+rVV10 single point, with a search for lower electronic states, 8 runs (126 to 145 atoms): 1,375 to 7,444 s each on 32 vCPUs (AMD EPYC, Intel Xeon).", "rev-vdW-DF2 single point of a molecule in the DFT code, with a search for lower electronic states (6 atoms): 30 s on 8 vCPUs (Intel Xeon).", "optB88-vdW single point of a molecule in the DFT code, with a search for lower electronic states (6 atoms): 28 s on 8 vCPUs (Intel Xeon)."]}